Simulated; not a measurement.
{"formula": "V2P3O10", "space_group": "P2_1/m", "property": "magnetocrystalline anisotropy and orbital moments", "method": {"name": "r²SCAN with spin–orbit coupling, in the projected form, by second variation, without the spins' canting", "program": "dft", "known_error": "Our tests hardly cover such a crystal, and so don't give its error. r²SCAN has no unique form for spins that can tilt. On 60 random magnets with small cells, in the DFT code but with older PAW data and coarser k-meshes, the spin–orbit part in its multicollinear form, which we trust less, differed from the projected form's by a median of 21%, and had the other sign for 6."}, "notes": ["These values belong to the calculated collinear order, which may well not be the real one, and another order would have others.", "Spin–orbit coupling is added to the collinear state by second variation. In r²SCAN the spin moments within atomic spheres are V ±1.84 μB. This calculation leaves out the U, so its moments and gap differ from the ground state's. Without spin–orbit coupling, and on a rough k-mesh, the gap is about 0.7 eV.", "The anisotropy is for 0 K, and includes the dipolar energy. We haven't tested the orbital moments against measurements.", "The remaining notes are on the crystal's structure and ground state.", "In our tests on oxides, the gap in r²SCAN with a U missed measured ones by 0.5 eV on average, and was about as often too wide as too narrow.", "r²SCAN+U can choose the wrong magnetic order, or give one to a crystal that really has none."], "caution": "Some of these results are doubtful; see the notes after them.", "values": {"anisotropy_constant_MJ_per_m3": 0.06, "anisotropy_energy_meV_per_magnetic_atom": 0.033, "easy_axis": "b", "hard_axis": "[1 0 −0.71]", "direction_is_clear_of_the_known_error": false, "orbital_moments_μB": {"spins along b": {"V": -0.036}, "spins along [1 0 0.43]": {"V": -0.036}}}, "structure": {"cell": {"a": 4.748, "b": 8.324, "c": 8.94, "beta": 98.43}, "sites": [["V", "4f", 0.0391, 0.0777, 0.3356], ["P", "2e", 0.3293, 0.25, 0.8136], ["P", "2e", 0.4628, 0.25, 0.1483], ["P", "2e", 0.606, 0.25, 0.5447], ["O", "2e", 0.299, 0.25, 0.4614], ["O", "2e", 0.5099, 0.25, 0.9748], ["O", "2e", 0.5917, 0.25, 0.7188], ["O", "2e", 0.7781, 0.25, 0.2277], ["O", "4f", 0.1664, 0.0981, 0.7841], ["O", "4f", 0.2334, 0.5976, 0.4876], ["O", "4f", 0.3142, 0.0972, 0.1811]], "relaxed_in": "r²SCAN+U (U = 1 eV on V)", "starting_structure": "a calculated one from the Materials Project"}, "ground_state": {"method": "r²SCAN+U", "program": "dft", "energy_above_hull_meV_per_atom": 17, "magnetic_order": "antiferromagnetic"}, "notes_on_the_results": {"notes": ["In the calculated order, spins are parallel out to 2.87 Å, and opposed in all of the V–V pairs at 3.28 Å and in none at 4.75 Å. The real crystal's pattern can be another.", "These values may be far off, even in sign, since it is an insulator whose V has 2 of one spin's d orbitals, and none of the other's, over 80% full.", "The easiest direction comes out as b. Spins along [1 0 0.43] cost 0.0329 meV per magnetic atom more, and along [1 0 −0.71], the hardest, 0.1368. The barrier between the first two is K = 0.060 MJ/m³. K is less than semilocal functionals usually miss by in an insulator, so which direction is easier isn't settled.", "In meV per magnetic atom, the energy along [1 0 0.43] less that along b is made of +0.0138 from spin–orbit coupling in second variation and +0.0191 from the dipolar fields between the atoms (without a sample's shape). Half the change in each element's spin–orbit energy is V +0.0159, P +0.0003, O −0.0023. That splits what two elements cause together equally between them, and would add up to the first part if second order were exact.", "Orbital moments are means over a site's atoms, projected on orthogonalised (Löwdin) atomic orbitals, in second variation, and positive where parallel to the atom's spin.", "The dipolar part is summed over the spin density of the run without spin–orbit coupling. It leaves out each atom's field on itself, taking an atom to be all the points that lie nearest to it. With touching spheres as the atoms, it would be +0.0204 meV per magnetic atom, in place of +0.0191.", "In its projected form, r²SCAN sees the spin density only along the direction that is being tested, so a tilt of the spins away from that direction has no exchange field. Symmetry lets the spins cant when they lie along some of these directions. The projected form leaves out the energy of that canting, which can exceed the whole anisotropy, and reverse its sign. Second variation in the multicollinear form, which includes canting but can also give an ion a false anisotropy, above all one of spin ½, would make the whole energy along [1 0 0.43] less that along b +0.0398 meV per magnetic atom, in place of +0.0329.", "The finest k-mesh has 432 points, with a smearing of 0.05 eV. The directions are compared by their free energies at that smearing. The PAW data and the cutoff, of 594 eV, are the defaults of the DFT code."]}, "run_times": {"this_property": ["r²SCAN single point (30 atoms, 54 k-points, spin-polarised): 89 s on 8 vCPUs (Intel Xeon).", "NumPy and SciPy, dipolar sum over the spin density: 32 s on 8 vCPUs (Intel Xeon).", "r²SCAN single point with force-theorem magnetic anisotropy, continued from the converged state, 2 runs (30 atoms, 54 k-points, 432-point k-mesh for the non-self-consistent bands, spin-polarised): 13 to 15 min each on 8 vCPUs (Intel Xeon).", "Together these used 4.1 vCPU-hours."]}}